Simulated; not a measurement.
{"formula": "K3SrCd2Cl9", "space_group": "P-3m1", "property": "refractive index and optical absorption", "method": {"name": "r²SCAN+rVV10 by independent particles, moved to HSE06's gap, without excitons, local fields, phonons or spin–orbit coupling", "program": "dft", "known_error": "In our tests on 54 crystals with direct gaps over 1.2 eV, it missed the refractive index measured below the gap by 3% on average, while Abbe numbers were about a quarter too high, and absorption near the edge was often only half the measured."}, "notes": ["The onsets rest on HSE06's gap, which is too narrow in such halides, and leave out excitons, which lower a real edge and so take back part of that error. In our tests on five, that gap lay from 1.5 eV under the measured edge of absorption to 0.3 above it.", "The remaining notes are on the crystal's structure and ground state.", "The gap of a halide in r²SCAN+rVV10 is typically 25 to 35% too narrow, by our tests."], "values": {"refractive_index_at_long_wavelengths": 1.66, "electronic_permittivity": 2.74, "refractive_index_at_589_nm": 1.68, "refractive_index_at_589_nm_by_polarisation": {"across c": 1.68, "along c": 1.69}, "birefringence_at_long_wavelengths": 0.006, "birefringence_at_589_nm": 0.006, "abbe_number": 38, "onset_of_direct_absorption_at_1_per_μm_eV": 5.18, "onset_above_band_gap_eV": 0.55, "onset_of_direct_absorption_at_10_per_μm_eV": 5.73, "direct_absorption_at_589_nm_per_μm": 0, "efficiency_of_an_ideal_solar_cell_0.5_μm_thick_by_direct_absorption_percent": 0.0}, "structure": {"cell": {"a": 7.371, "c": 9.591}, "sites": [["K", "1a", 0, 0, 0], ["K", "2d", "1/3", "2/3", 0.2619], ["Sr", "1b", 0, 0, 0.5], ["Cd", "2d", "1/3", "2/3", 0.8372], ["Cl", "3e", 0.5, 0, 0], ["Cl", "6i", 0.1659, 0.8341, 0.6922]], "relaxed_in": "r²SCAN+rVV10", "starting_structure": "a calculated one from the Alexandria database"}, "ground_state": {"method": "r²SCAN+rVV10", "program": "dft", "energy_above_hull_meV_per_atom": 89, "magnetic_order": "none"}, "notes_on_the_results": {"notes": ["Every transition is moved up by 0.73 eV, which makes the least direct gap 4.64 eV, as in HSE06. That is also its band gap, to within 0.02 eV.", "The transition across r²SCAN+rVV10's least direct gap, at Γ, is weak: its Kane energy 2|p|²/m is 0.01 eV, as a mean over polarisations (0.02 across c and 0.00 along c). That is summed over the 2 transitions within about 0.03 eV of the lowest. The first transition at that point whose mean Kane energy is 1 eV or more lies 0.58 eV higher.", "Direct absorption that is under 1 per μm, but can still matter in a thick piece, begins at the least direct gap of 4.64 eV.", "Some polarisation reaches 1 per μm at 5.16 eV, and at 5.25 eV all of them do, a spread of 0.09 eV. By axis, it is first reached at 5.16 eV across c and 5.25 eV along c.", "Up to 12 eV, the mean ε₂, smoothed by 0.1 eV, has peaks of 0.88 at 6.4 eV, 4.2 at 8.7 eV, 4.0 at 9.6 eV and 3.2 at 11.2 eV."]}, "run_times": {"this_property": ["HSE06 single point with band energies (15 atoms, 18 k-points, bands at 2 k-points): 37 s on 16 vCPUs (Intel Xeon).", "r²SCAN+rVV10 single point with independent-particle optics (15 atoms, 36 k-points, 155 bands, k·p interpolation between the k-points): 58 s on 4 vCPUs (Intel Xeon).", "r²SCAN+rVV10 single point with independent-particle optics (15 atoms, 36 k-points, 1 k-point for the optics, 44 empty bands): 25 s on 4 vCPUs (Intel Xeon).", "Together these used 15 vCPU-minutes."]}}